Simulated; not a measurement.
{"formula": "Y2Ag3BiSe6", "space_group": "C2/m", "property": "orbital make-up of the electronic states", "method": {"name": "r²SCAN, with Löwdin's projections of the states", "program": "our DFT code", "known_error": "In our tests on 61 crystals, our DFT code and VASP agreed within 0.05 eV on a centre and 1 point on a share nine times in ten, but another choice of orbitals often changes a share by 10 to 60% of itself, and typically moves a centre by 0.1 eV, or by 0.3 for an early metal's d and 0.7 for a metal's p."}, "notes": ["Our DFT code projects the states on free atoms' orbitals, made orthogonal by Löwdin's method, and our own script averages over energy, so counts and shares are approximate.", "A shell's centre is the mean energy of the middle 80% of its filled states, over all its element's atoms, and its marks are the means around their 10% and 90% points. Its count includes its share of the bonds, so a formally empty shell has one too.", "Energies are from the valence-band top, and states are counted down to −12 eV, or −17 for Y 4d, Bi 6s, Bi 6p and Se 4p. A shell may have gaps between its marks, so its centre is a mean and needn't be a level. Weight in a distant band can pull a mark far out, and the centre too.", "The shares of the highest filled and the lowest empty state are means over any states that are degenerate with them. Those within 0.3 eV can differ, since a flatter band nearby can outweigh that state.", "The rest of the states lies in shells that aren't named, such as most elements' outer s, or in no orbital, as between the atoms. Most metals' empty p shells aren't projected on, so their neighbours' counts and shares take in part of that weight.", "The d shell of Y is wide enough to take in part of the neighbours' states, so its weight in the filled states can be too high.", "These states are calculated without spin–orbit coupling, which would split Bi 6p and Se 4p.", "The remaining notes are on the crystal's structure and ground state.", "r²SCAN puts Cu's and Ag's filled d levels too high, so such a compound's gap is typically 0.6 to 1.1 eV too narrow, and can close.", "With spin–orbit coupling a gap in r²SCAN is usually too narrow, so it needn't be nearer the real one than the gap without."], "structure": {"cell": {"a": 17.688, "b": 4.158, "c": 8.105, "beta": 100.75}, "sites": [["Ag", "2a", 0, 0, 0], ["Ag", "4i", 0.3316, 0, 0.6774], ["Y", "4i", 0.3326, 0, 0.1706], ["Bi", "2c", 0, 0, 0.5], ["Se", "4i", 0.1675, 0, 0.0758], ["Se", "4i", 0.1684, 0, 0.5835], ["Se", "4i", 0.4995, 0, 0.2427]], "relaxed_in": "r²SCAN", "starting_structure": "a calculated one from the Alexandria database"}, "values": {"filled_shells": {"Ag 4d": {"electrons_per_atom": 9.9, "centre_eV": -3.35, "lower_mark_eV": -4.2, "upper_mark_eV": -1.8}, "Y 4d": {"electrons_per_atom": 1.7, "centre_eV": null, "lower_mark_eV": null, "upper_mark_eV": -1.1}, "Bi 6s": {"electrons_per_atom": 2.0, "centre_eV": -10.49, "lower_mark_eV": -13.8, "upper_mark_eV": -3.7}, "Bi 6p": {"electrons_per_atom": 2.3, "centre_eV": null, "lower_mark_eV": null, "upper_mark_eV": -1.5}, "Se 4p": {"electrons_per_atom": 4.8, "centre_eV": -2.68, "lower_mark_eV": -4.6, "upper_mark_eV": -0.8}}, "shares_within_0.3_eV_of_the_valence_band_top_percent": {"Se 4p": 67, "Ag 4d": 16, "Bi 6s": 7, "Y 4d": 6, "Bi 6p": 1, "the rest": 3}, "shares_within_0.3_eV_of_the_conduction_band_bottom_percent": {"Bi 6p": 48, "Se 4p": 14, "Y 4d": 5, "Ag 4d": 1, "the rest": 32}, "shares_of_the_highest_filled_state_percent": {"Se 4p": 67, "Ag 4d": 16, "Bi 6s": 9, "Y 4d": 6, "the rest": 2}, "shares_of_the_lowest_empty_state_percent": {"Bi 6p": 48, "Se 4p": 8, "Y 4d": 6, "Ag 4d": 1, "the rest": 37}}, "ground_state": {"method": "r²SCAN", "program": "our DFT code", "energy_above_hull_meV_per_atom": 30, "magnetic_order": "none"}, "notes_on_the_results": {"notes": ["Part of Y 4d lies far down, among the s bands, which pull its lower mark down to −11.7 eV, and can pull its centre too, which comes out at −3.63 eV, so neither is given as a value.", "Part of Bi 6p lies far down, among the s bands, which pull its lower mark down to −11.0 eV, and can pull its centre too, which comes out at −4.21 eV, so neither is given as a value."]}, "run_times": {"this_property": ["Our DFT code, r²SCAN single point with density of states (12 atoms, 144 k-points, 1,372-point k-mesh for the density of states): 74 s on 16 vCPUs (AMD EPYC)."]}}